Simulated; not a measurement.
{"formula": "CuZn(OH)3Cl", "space_group": "P2_1/m", "property": "band gap", "method": {"name": "HSE06, without phonons or spin–orbit coupling", "program": "dft", "known_error": "In our tests on nine magnetic oxides of copper, HSE06's gap was always wider than the measured one, by 1.4 eV on average."}, "notes": ["Whether the gap is direct is judged in the zone of the magnetic cell, which is twice as large as the crystal's primitive cell and folds its bands.", "Excitations within a partly filled d shell can absorb light far below this gap.", "The remaining notes are on the crystal's structure and ground state.", "r²SCAN+rVV10 can choose the wrong magnetic order, or give one to a crystal that really has none."], "structure": {"cell": {"a": 5.465, "b": 6.329, "c": 5.662, "beta": 91.62}, "sites": [["Cu", "2a", 0, 0, 0], ["Zn", "2e", 0.4902, 0.25, 0.0259], ["O", "2e", 0.1372, 0.25, 0.8464], ["O", "4f", 0.3213, 0.5169, 0.1554], ["H", "2e", 0.0978, 0.25, 0.6783], ["H", "4f", 0.3095, 0.5477, 0.3228], ["Cl", "2e", 0.7996, 0.25, 0.3582]], "relaxed_in": "r²SCAN+rVV10", "starting_structure": "a calculated one from the Materials Project"}, "values": {"band_gap_eV": 4.04, "gap_type": "indirect", "least_direct_gap_eV": 4.08, "sizes_of_the_largest_moments_within_atomic_spheres_μB": {"Cu": 0.76}}, "ground_state": {"method": "r²SCAN+rVV10", "program": "dft", "energy_above_hull_meV_per_atom": 1, "band_gap_eV": 1.57, "magnetic_order": "antiferromagnetic"}, "run_times": {"this_property": ["HSE06 single point with band energies (36 atoms, 16 k-points, bands at 4 k-points, spin-polarised): 48 s on 16 vCPUs (AMD EPYC)."]}}